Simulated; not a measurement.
{"formula": "Ga0.756Al0.244Sb", "space_group": "F-43m", "property": "random alloy", "of": {"alloy": "Ga1-xAlxSb", "x": 0.244}, "method": {"name": "r²SCAN+rVV10 on a special quasirandom cell of 90 atoms, at 0 K and without the entropy of mixing; the gap is HSE06's without spin–orbit coupling, self-consistent on one k-point, plus what a dense mesh adds in the end members, and with degenerate band edges averaged", "program": "The DFT code, and icet 4.0 for the arrangement", "known_error": "In our tests on 14 alloys of tetrahedral semiconductors, the gap (with spin–orbit coupling, where that was calculated) was on average 0.2 eV narrower than the measured one (mostly at low temperature); outside the nitrides the bowing was on average 0.1 eV off, and usually too small; and six alloys' interaction parameters lay on average 0.03 eV from those fitted to phase diagrams, usually above."}, "notes": ["A point with no name holds a band edge of an end member, and in the alloy may lie on a valley's slope.", "The gap with spin–orbit coupling is HSE06's, less the 0.21 eV that the coupling takes from the end members' gaps in r²SCAN+rVV10, in proportion.", "The distances are means over each shared site's 4 nearest atoms.", "The formation energy is relative to fcc Al, α-Ga and rhombohedral Sb.", "Our list of phases has no other structure of this formula, so none was compared.", "Coordinates of k are in the reciprocal axes of the conventional cell."], "caution": "Some of these results are doubtful; see the notes after them.", "values": {"band_gap_eV": 1.17, "band_gap_with_spin_orbit_eV": 0.96, "gap_type": null, "valence_top_at": "Γ", "conduction_bottom_at": "Γ", "gaps_to_the_conduction_edge_at_other_points_eV": {"L": 1.21, "near k = (0.39, 0.39, 0.39)": 1.3, "near k = (0.89, 0, 0)": 1.47}, "bowing_at_this_x_eV": 0.29, "end_members_gaps_in_this_structure_eV": {"GaSb": 0.87, "AlSb": 1.76}, "mixing_energy_meV_per_atom": 2.7, "interaction_parameter_eV_per_shared_site": 0.029, "formation_energy_eV_per_atom": -0.211, "density_g_per_cm3": 5.25, "volume_Å3_per_atom": 28.63, "volume_above_vegards_law_percent": 0.1, "mean_nearest_neighbour_distances_Å": {"Ga–Sb": 2.65, "Al–Sb": 2.66}}, "structure": {"cell": {"a": 6.119}, "sites": [[{"Ga": 0.756, "Al": 0.244}, "4a", 0, 0, 0], ["Sb", "4c", 0.25, 0.25, 0.25]], "relaxed_in": "r²SCAN+rVV10", "starting_structure": "one between the relaxed GaSb and AlSb, both begun in the structure of GaSb, which is a calculated one from the Materials Project"}, "ground_state": {"method": "r²SCAN+rVV10", "program": "dft", "energy_above_hull_meV_per_atom": 3}, "notes_on_the_results": {"notes": ["The direct and indirect gaps are too close to tell which is the smaller.", "The bowing is of the gap at Γ, which is 0.87 eV in GaSb and 2.32 in AlSb.", "The structure is the supercell's average, in GaSb's symmetry, and the atoms lie up to 0.02 Å from its sites. A learned potential took the relaxation's first steps, and DFT finished it."]}, "run_times": {"this_property": ["r²SCAN+rVV10 single point, 7 runs (2 atoms): from 2 s (6×6×6 k-mesh) to 8 s (9×9×9 k-mesh) on 4 vCPUs, summing to 36 s.", "r²SCAN+rVV10 relaxation, 2 runs (2 atoms, 4 steps): 5 s (6×6×6 k-mesh) and 8 s (7×7×7 k-mesh) on 4 vCPUs.", "r²SCAN+rVV10 relaxation (90 atoms, 2×2×2 k-mesh, 4 steps): 10 min on 16 vCPUs (AMD EPYC).", "r²SCAN+rVV10 single point with band energies, 6 runs (2 atoms): from 2 s (6×6×6 k-mesh, bands at 46 k-points) to 14 s (7×7×7 k-mesh, bands at 83 k-points) on 4 vCPUs, summing to 31 s.", "r²SCAN+rVV10 single point with band energies (90 atoms, 1 k-point, bands at 16 k-points): 18 min on 16 vCPUs (Intel Xeon).", "r²SCAN+rVV10+SOC single point with band energies, 4 runs (2 atoms): from 7 s (6×6×6 k-mesh, bands at 8 k-points) to 12 s (6×6×6 k-mesh, with a search for the band edges) on 4 vCPUs, summing to 36 s.", "The learned potential PET-MAD, first guess at the structure, which DFT may not use (2 atoms): 13 s on 4 vCPUs (AMD EPYC).", "The learned potential PET-MAD, relaxations of the shaken end members, with the choice of their supercell (90 atoms): 48 s on 4 vCPUs (AMD EPYC).", "HSE06 single point with band energies, 4 runs (2 atoms, bands at 5 k-points): from 13 s (45 k-points) to 19 s (6×6×6 k-mesh) on 16 vCPUs (AMD EPYC), summing to 63 s.", "icet and the learned potential PET-MAD, search for a special quasirandom structure, and its relaxation to start DFT from (90 atoms): 35 s on 4 vCPUs (AMD EPYC).", "HSE06 single point with unfolded bands (90 atoms, 1 k-point, bands at 5 k-points): 34 min on 32 vCPUs (AMD EPYC).", "Together these used 26 vCPU-hours.", "Of these, the runs added for a random alloy's supercell used 26 vCPU-hours.", "Its runs, timed or not, include those on its pure end members."]}}